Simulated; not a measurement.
{"formula": "Ca6Ir2Ag", "space_group": "Immm", "property": "vacancy", "of": {"defect": "Ca vacancy", "site": ["Ca", "8m", 0.297, 0, 0.2466], "charge": 0}, "method": {"name": "r²SCAN supercell, relaxed in a fixed cell", "program": "dft", "known_error": "In 25 pure metals the vacancy's energy was 0.3 eV from the measured one on average and up to 1.1 eV off; no alloy or metallic compound was checked, and of magnetic compounds only two oxides, whose O vacancies were 0.3 and 0.9 eV too high."}, "notes": ["It is in a supercell of 54 atoms that repeats every 9.6 Å.", "In the compound the chemical potential of Ca is at most its element's, and wherever it is lower, the vacancy costs less by as much.", "An element's sites are numbered in the order in which the structure lists them.", "The values leave out spin–orbit coupling."], "caution": "Some of these results are doubtful; see the notes after them.", "values": {"formation_energy_with_its_atom_put_in_its_element_eV": 1.51, "the_same_with_no_atom_moved_eV": 1.99, "element_as": "fcc Ca (space group Fm-3m)", "change_of_net_moment_muB": null}, "structure": {"cell": {"a": 9.592, "b": 9.629, "c": 10.792}, "sites": [["Ca", "8l", 0, 0.1724, 0.1585], ["Ca", "8m", 0.297, 0, 0.2466], ["Ca", "8n", 0.3217, 0.2841, 0], ["Ir", "4e", 0.1981, 0, 0], ["Ir", "4i", 0, 0, 0.3803], ["Ag", "2b", 0, 0.5, 0.5], ["Ag", "2d", 0.5, 0, 0.5]], "relaxed_in": "r²SCAN", "starting_structure": "a calculated one from the Alexandria database"}, "ground_state": {"method": "r²SCAN", "program": "dft", "energy_above_hull_meV_per_atom": 24, "magnetic_order": "none"}, "notes_on_the_results": {"notes": ["Of the sites that DFT relaxed, the cheapest is Ca2.", "Relaxing moves the nearest atoms: 2 Ir by 0.06 to 0.35 Å outwards; 2 Ag by 0.04 to 0.18 Å outwards.", "A learned potential (PET-OMat) gave DFT its first guesses, and found no other low minimum by pushing the atoms around this vacancy. From the undistorted crystal, DFT reached the same energy. Also relaxed: Ca1, 0.29 eV higher (its largest move is Ca's 0.65 Å); Ca3, 0.43 eV higher (its largest move is Ca's 0.72 Å). That comparison is only on the relaxation's coarser k-points.", "It came out with a moment of 1.2 μB, which isn't settled, since r²SCAN gives false moments to some non-magnetic metals."]}, "run_times": {"this_property": ["The learned potential PET-OMat, relaxations of a supercell with a vacancy (53 atoms, 3 defect positions): 52 s on 16 vCPUs (AMD EPYC).", "r²SCAN relaxation in a fixed cell, 13 runs (9 k-points): from 31 s (54 atoms, 4 steps) to 7.0 min (53 atoms, spin-polarised, 2 steps) on 16 vCPUs, summing to 26 min.", "r²SCAN single point, 18 runs: from 83 s (53 atoms, 9 k-points, spin-polarised) to 29 min (53 atoms, 120 k-points, spin-polarised) on 16 vCPUs, summing to 76 min.", "r²SCAN single point (18 atoms, 3×3×3 k-mesh): 21 s on 4 vCPUs (Intel Xeon).", "Together these used 27 vCPU-hours.", "Its runs, timed or not, include those on the perfect crystal, but not any shared ones behind its element's energy."]}}